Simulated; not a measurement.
{"property": "hyperfine couplings of a paramagnetic defect, as ESR and ENDOR would see them", "host": "monoclinic HfO₂", "formula": "HfO2", "defect": "Al on a site of Hf next to N on a site of O", "symbol": "Al_Hf–N_O", "charge": 1, "spin_S": "1/2", "lies_on": "site 2 of O's 2 kinds (3 Hf at a mean 2.08 Å in the crystal)", "method": "Every coupling is calculated by DFT, and not measured, in the plane-wave PAW program VASP 6.6.1 (a patched build), with the tensors as in Szász, Hornos, Marsman and Gali (Phys. Rev. B 88, 075202). Each is under its method's name: the screened hybrid HSE06; DD-PBE0, an unscreened hybrid with a share of 1/ε∞ = 0.22 of exact exchange (with ε∞ from r²SCAN in our DFT code); the meta-GGA r²SCAN; or the GGA PBEsol. With less exact exchange a trapped carrier tends to spread further. The cell has 144 sites, on r²SCAN's lattice from our DFT code, with the Γ point alone, a cutoff of 400 eV and the PAW files Al_GW, Hf_sv, N and O. The starting structure and the spin came from an earlier search over sites, shapes and spins, in r²SCAN and HSE06 in our DFT code. HSE06 relaxed it at that spin, aiming at forces under 0.05 eV/Å. Each method was then made self-consistent at that one structure and spin, from HSE06's orbitals. The contact term includes VASP's perturbative term for the core's polarisation at N and O, which VASP finds with a GGA's potential in every method. It leaves out the frozen core's polarisation at Al and Hf. No quadrupole coupling is given for Hf, as the field gradient there depends too much on the PAW file or on spin–orbit coupling. The calculation is scalar-relativistic, with no spin–orbit coupling, and so has no g shift and no orbital term. It has no vibrations either. Nuclear spins, moments and abundances are from EasySpin's table, after Stone (IAEA INDC(NDS)-0658 and 0650).", "lab_check": "For nuclei other than transition-metal guests' own, the method passed its check against 73 measured couplings of 45 centres: HSE06's median error in a coupling's size was 7%, with 65 within 30%. DD-PBE0's was 7%, r²SCAN's 10% and PBEsol's 19%. HSE06's median error in 16 measured quadrupole couplings' sizes was 8%, and 58 of 71 centres had the point group of their source's model. Signs weren't checked, and many of the measured values were read from abstracts or from others' tables. Another 8 measured centres have no finished calculation.", "known_error": "In tests in HSE06 on a few centres, the largest coupling of the atom with the most spin changed by up to 7% in a cell twice as large (5 centres, in SiC, AlN, Si₃N₄ and HfO₂), by up to 3% with a higher cutoff and finer grids (9 centres), and by under 1% when relaxed further (10). In the first two of those tests, weaker couplings changed by up to 11% and 6%. All of those were at the Γ point. For five more centres in smaller cells of InGaZnO₄, In₂O₃ and ZnO, three of them at a mean-value point, the higher cutoff and finer grids changed none by over 4%. In narrower gaps the spin reaches further, and the errors are larger: for Se⁺ in Si, in PBEsol, 512 sites on a mesh changed the nearest Si's coupling by about 20%, and a weaker one by over a factor of two. Each PAW file was tested on a few small radicals or free ions, against all-electron X2C in PySCF in the same functional, with the coupling's operator by our own code. Each isotope below has VASP's error in a for the worst test with s-like spin, and for the worst with pure p or d spin, whose a comes from polarisation alone, where there was such a test. Those errors are percentages of the all-electron HSE06 value, and a positive one lies on the side away from zero. With p or d spin, much of r²SCAN's and PBEsol's difference from HSE06 in a is this error in the core's treatment, so b and the atoms' spins compare the functionals more fairly. The field gradients weren't tested in that way. Quadrupole couplings of B, Zn, Ga, Ge and In may be somewhat off. Searching 61 defects again, with three times the random moves, found a lower state at 7 of their 183 stable charges (4%).", "definitions": "Couplings are for H = S·A·I, with the state's whole spin S, and include the sign of the isotope's magnetic moment. The isotropic part a is the contact term. The axial part b is half of the dipolar principal value of largest size, so an axial tensor has a + 2b along its axis and a − b across it. At g = 2, 28.0 MHz splits a line by 1 mT. Vzz is the electric field gradient's principal value of largest size, and η is |Vxx − Vyy|/|Vzz|. In the methods other than HSE06, b and Vzz are from the principal values whose axes lie nearest to HSE06's. An atom's spin is the net spin, in electrons, of all the space that is nearer to it than to any other atom, so a vacancy's is shared among its neighbours. The parts by angular momentum are those within its PAW sphere, which misses much of a diffuse orbital and can take in some of a neighbour's. Places are in Å from the defect's middle. They and the axes are in the Cartesian frame of the primitive cell below. A small v is a vacancy.", "notes": ["In the search this charge was never the lowest, at any Fermi level in the gap, so it would be seen only out of equilibrium, as after light or irradiation.", "The quadrupole coupling of Al may be somewhat too small, through its PAW file."], "structure_in_HSE06": {"in_words": "One Al lies 0.53 Å from a 7-fold site of Hf, with 4 O at 1.86 to 1.89 Å and 1 N at 1.88 Å. One N lies between the sites, with 1 O at 1.37 Å, 1 Al at 1.88 Å and 1 Hf at 2.14 Å. A 3-fold site of O is empty, 2.48 Å from the Al and 1.26 Å from the N. Those two atoms are 1.88 Å apart.", "atoms_as_element_x_y_z_spin": ["Al -1.08 0.63 -0.65 0.00", "N 0.16 0.07 0.65 0.75", "O 0.03 0.94 1.71 0.17", "O -2.01 1.49 -2.00 0.00", "O 0.27 1.87 -1.04 0.03", "O -1.48 -0.93 -1.60 0.00", "O -2.23 1.46 0.60 0.00", "Hf 1.78 -0.08 2.04 -0.01", "Hf 2.20 -2.36 -0.79 0.00", "O 3.03 -1.21 0.83 0.00", "O 1.28 -1.42 -2.42 0.00", "O 0.52 -1.59 2.64 0.02", "O -2.04 -1.32 1.02 0.02", "O 0.36 -3.19 -0.90 0.00", "O 2.71 1.47 0.72 0.01"]}, "spin_on_all_atoms_by_element": {"HSE06": {"Al": 0.0, "Hf": 0.0, "N": 0.75, "O": 0.25}, "DD-PBE0": {"Al": 0.0, "Hf": 0.0, "N": 0.75, "O": 0.25}, "r²SCAN": {"Al": 0.0, "Hf": 0.0, "N": 0.74, "O": 0.26}, "PBEsol": {"Al": 0.0, "Hf": 0.01, "N": 0.68, "O": 0.3}}, "isotopes": {"¹⁴N": {"I": "1", "γ/2π_MHz/T": 3.078, "Q_barn": 0.02044, "natural_abundance_percent": 99.632, "tests_on_radicals": {"with s-like spin": {"all_electron_a_in_HSE06_MHz": 127, "VASP's_error_percent": {"HSE06": 2, "r²SCAN": 13, "PBEsol": 5}}, "with pure p spin": {"all_electron_a_in_HSE06_MHz": 26.2, "VASP's_error_percent": {"HSE06": 6, "r²SCAN": 67, "PBEsol": 22}}, "VASP's_error_in_b_in_HSE06_percent": 3}}, "²⁷Al": {"I": "5/2", "γ/2π_MHz/T": 11.103, "Q_barn": 0.1466, "natural_abundance_percent": 100.0, "tests_on_radicals": {"with s-like spin": {"all_electron_a_in_HSE06_MHz": 640, "VASP's_error_percent": {"HSE06": -1, "r²SCAN": -5, "PBEsol": 0}}, "with pure p spin": {"all_electron_a_in_HSE06_MHz": -118, "VASP's_error_percent": {"HSE06": 4, "r²SCAN": 11, "PBEsol": -4}}, "VASP's_error_in_b_in_HSE06_percent": 0}}, "¹⁷O": {"I": "5/2", "γ/2π_MHz/T": -5.774, "Q_barn": -0.0256, "natural_abundance_percent": 0.038, "tests_on_radicals": {"with s-like spin": {"all_electron_a_in_HSE06_MHz": -275, "VASP's_error_percent": {"HSE06": 3, "r²SCAN": 15, "PBEsol": 6}}, "with pure p spin": {"all_electron_a_in_HSE06_MHz": -58.8, "VASP's_error_percent": {"HSE06": 5, "r²SCAN": 69, "PBEsol": 19}}, "VASP's_error_in_b_in_HSE06_percent": 2}}, "¹⁷⁷Hf": {"I": "7/2", "γ/2π_MHz/T": 1.728, "Q_barn": 3.37, "natural_abundance_percent": 18.6, "tests_on_radicals": {"with pure d spin": "none", "with s-like spin": {"all_electron_a_in_HSE06_MHz": 511, "VASP's_error_percent": {"HSE06": 10, "r²SCAN": 10, "PBEsol": 12}}, "VASP's_error_in_b_in_HSE06_percent": -7}}}, "about_the_shells": "No symmetry was imposed on the runs. The approximate point group has those of the crystal's operations that keep the nearby atoms within 0.07 Å (0.2 Å in a flexible network, if its bonds match), and the main spins and their couplings within 15%, in HSE06 or on a mesh if one was run. Spins and tensors are averaged over it, since the supercell and its k-point often have less symmetry than the defect. Where they split like nuclei by more than that, the group found is too low. A shell is the nuclei of one element that lie about as far from the defect's middle and whose principal values match within about 5% of the largest, by symmetry or by chance. Its values are their mean, and its place, neighbours and axis are those of one of them. Only the defect's own atoms, those with the most spin and the most strongly coupled are given, and none that lies nearly as close to the defect's image in the next cell. The values are for one frozen structure, whose spin can be gathered on fewer atoms than ESR finds. A real centre that hops or tunnels between like distortions shows their average, and one on another of the host's sites may differ.", "approximate_point_group": "C1", "shells": [{"nucleus": "¹⁴N", "count": 1, "role": "the defect's own and the one with the most spin in HSE06", "place_Å": "0.16 0.07 0.65", "neighbours": "1 O at 1.37 Å, 1 Al at 1.88 Å and 1 Hf at 2.14 Å", "spin_on_each_atom": {"HSE06": 0.752, "DD-PBE0": 0.746, "r²SCAN": 0.742, "PBEsol": 0.683}, "spin_in_its_sphere_in_HSE06": {"s": 0.022, "p": 0.522}, "isotropic_a_MHz": {"HSE06": 34.3, "DD-PBE0": 32.6, "r²SCAN": 57.7, "PBEsol": 21.6}, "core's_part_of_a_in_HSE06_MHz": -41.0, "axial_b_MHz": {"HSE06": 41.0, "DD-PBE0": 40.7, "r²SCAN": 41.4, "PBEsol": 36.7}, "principal_values_in_HSE06_MHz": [116, -7.81, -5.47], "axis_of_b_in_HSE06": "0.52 0.70 -0.48", "quadrupole_coupling_eQVzz/h_MHz": {"HSE06": -6.01, "DD-PBE0": -5.99, "r²SCAN": -6.06, "PBEsol": -5.58}, "η_in_HSE06": 0.82}, {"nucleus": "²⁷Al", "count": 1, "role": "the defect's own", "place_Å": "-1.08 0.63 -0.65", "from_the_nearest_atom_with_the_most_spin_Å": 1.88, "neighbours": "4 O at 1.86 to 1.89 Å and 1 N at 1.88 Å", "spin_on_each_atom": {"HSE06": -0.002, "DD-PBE0": -0.002, "r²SCAN": -0.003, "PBEsol": 0.0}, "spin_in_its_sphere_in_HSE06": {"s": -0.003, "p": -0.004, "d": 0.001}, "isotropic_a_MHz": {"HSE06": -29.0, "DD-PBE0": -28.4, "r²SCAN": -30.6, "PBEsol": -25.4}, "axial_b_MHz": {"HSE06": 1.21, "DD-PBE0": 1.22, "r²SCAN": 1.07, "PBEsol": 1.26}, "principal_values_in_HSE06_MHz": [-30.4, -29.9, -26.6], "axis_of_b_in_HSE06": "0.83 0.06 0.56", "quadrupole_coupling_eQVzz/h_MHz": {"HSE06": -10.8, "DD-PBE0": -10.8, "r²SCAN": -10.4, "PBEsol": -10.7}, "η_in_HSE06": 0.59}, {"nucleus": "¹⁷O", "count": 1, "place_Å": "0.03 0.94 1.71", "from_the_nearest_atom_with_the_most_spin_Å": 1.37, "neighbours": "1 N at 1.37 Å and 2 Hf at 2.06 to 2.18 Å", "spin_on_each_atom": {"HSE06": 0.166, "DD-PBE0": 0.167, "r²SCAN": 0.164, "PBEsol": 0.182}, "spin_in_its_sphere_in_HSE06": {"s": 0.003, "p": 0.125}, "isotropic_a_MHz": {"HSE06": -18.3, "DD-PBE0": -16.9, "r²SCAN": -28.8, "PBEsol": -7.17}, "core's_part_of_a_in_HSE06_MHz": 23.6, "axial_b_MHz": {"HSE06": -30.4, "DD-PBE0": -30.5, "r²SCAN": -29.0, "PBEsol": -31.0}, "principal_values_in_HSE06_MHz": [-79.2, 14.0, 10.4], "axis_of_b_in_HSE06": "0.52 0.70 -0.49", "quadrupole_coupling_eQVzz/h_MHz": {"HSE06": -10.8, "DD-PBE0": -10.7, "r²SCAN": -10.8, "PBEsol": -9.99}, "η_in_HSE06": 0.11}, {"nucleus": "¹⁷O", "count": 1, "place_Å": "0.27 1.87 -1.04", "from_the_nearest_atom_with_the_most_spin_Å": 2.47, "neighbours": "1 Al at 1.87 Å and 2 Hf at 2.07 to 2.10 Å", "spin_on_each_atom": {"HSE06": 0.031, "DD-PBE0": 0.032, "r²SCAN": 0.034, "PBEsol": 0.039}, "spin_in_its_sphere_in_HSE06": {"s": 0.002, "p": 0.024}, "isotropic_a_MHz": {"HSE06": -20.1, "DD-PBE0": -19.9, "r²SCAN": -22.3, "PBEsol": -18.9}, "core's_part_of_a_in_HSE06_MHz": 3.8, "axial_b_MHz": {"HSE06": -5.2, "DD-PBE0": -5.27, "r²SCAN": -5.77, "PBEsol": -6.01}, "principal_values_in_HSE06_MHz": [-30.5, -15.1, -14.8], "axis_of_b_in_HSE06": "-0.13 0.85 -0.51", "quadrupole_coupling_eQVzz/h_MHz": {"HSE06": -1.72, "DD-PBE0": -1.69, "r²SCAN": -1.54, "PBEsol": -1.51}, "η_in_HSE06": 0.57}, {"nucleus": "¹⁷O", "count": 1, "place_Å": "-2.04 -1.32 1.02", "from_the_nearest_atom_with_the_most_spin_Å": 2.64, "neighbours": "3 Hf at 2.05 to 2.13 Å", "spin_on_each_atom": {"HSE06": 0.019, "DD-PBE0": 0.02, "r²SCAN": 0.021, "PBEsol": 0.024}, "spin_in_its_sphere_in_HSE06": {"s": 0.002, "p": 0.013}, "isotropic_a_MHz": {"HSE06": -13.2, "DD-PBE0": -13.1, "r²SCAN": -14.8, "PBEsol": -12.6}, "core's_part_of_a_in_HSE06_MHz": 2.1, "axial_b_MHz": {"HSE06": -3.1, "DD-PBE0": -3.13, "r²SCAN": -3.41, "PBEsol": -3.48}, "principal_values_in_HSE06_MHz": [-19.4, -10.1, -10.0], "axis_of_b_in_HSE06": "0.86 0.46 -0.21", "quadrupole_coupling_eQVzz/h_MHz": {"HSE06": -0.64, "DD-PBE0": -0.65, "r²SCAN": -0.74, "PBEsol": -0.74}, "η_in_HSE06": 0.91}, {"nucleus": "¹⁷⁷Hf", "count": 1, "place_Å": "1.78 -0.08 2.04", "from_the_nearest_atom_with_the_most_spin_Å": 2.14, "neighbours": "6 O at 2.06 to 2.24 Å and 1 N at 2.14 Å", "spin_on_each_atom": {"HSE06": -0.009, "DD-PBE0": -0.009, "r²SCAN": -0.01, "PBEsol": -0.005}, "spin_in_its_sphere_in_HSE06": {"p": -0.001, "d": -0.011}, "isotropic_a_MHz": {"HSE06": -13.0, "DD-PBE0": -12.7, "r²SCAN": -14.7, "PBEsol": -11.0}, "axial_b_MHz": {"HSE06": -0.68, "DD-PBE0": -0.66, "r²SCAN": -0.73, "PBEsol": -0.59}, "principal_values_in_HSE06_MHz": [-14.4, -12.6, -12.1], "axis_of_b_in_HSE06": "0.43 0.23 0.88"}, {"nucleus": "¹⁷O", "count": 1, "place_Å": "0.52 -1.59 2.64", "from_the_nearest_atom_with_the_most_spin_Å": 2.62, "neighbours": "3 Hf at 2.06 to 2.11 Å", "spin_on_each_atom": {"HSE06": 0.015, "DD-PBE0": 0.016, "r²SCAN": 0.017, "PBEsol": 0.021}, "spin_in_its_sphere_in_HSE06": {"s": 0.001, "p": 0.012}, "isotropic_a_MHz": {"HSE06": -6.07, "DD-PBE0": -6.01, "r²SCAN": -7.35, "PBEsol": -5.93}, "core's_part_of_a_in_HSE06_MHz": 2.03, "axial_b_MHz": {"HSE06": -2.83, "DD-PBE0": -2.87, "r²SCAN": -3.13, "PBEsol": -3.3}, "principal_values_in_HSE06_MHz": [-11.7, -3.39, -3.09], "axis_of_b_in_HSE06": "0.04 -0.16 0.99", "quadrupole_coupling_eQVzz/h_MHz": {"HSE06": 1.09, "DD-PBE0": 1.06, "r²SCAN": 0.95, "PBEsol": 0.88}, "η_in_HSE06": 0.88}, {"nucleus": "¹⁷⁷Hf", "count": 1, "place_Å": "-0.37 2.55 -2.92", "from_the_nearest_atom_with_the_most_spin_Å": 4.38, "neighbours": "7 O at 2.03 to 2.27 Å", "spin_on_each_atom": {"HSE06": 0.002, "DD-PBE0": 0.002, "r²SCAN": 0.003, "PBEsol": 0.003}, "spin_in_its_sphere_in_HSE06": {"d": 0.002}, "isotropic_a_MHz": {"HSE06": 3.81, "DD-PBE0": 3.94, "r²SCAN": 4.4, "PBEsol": 5.01}, "axial_b_MHz": {"HSE06": 0.39, "DD-PBE0": 0.4, "r²SCAN": 0.42, "PBEsol": 0.53}, "principal_values_in_HSE06_MHz": [4.58, 3.46, 3.37], "axis_of_b_in_HSE06": "0.27 -0.17 0.95"}], "agreement_between_methods": {"about": "Each is against HSE06. The overlap is 1 − Σ|s − s′|/Σ(|s| + |s′|) over all atoms, and is 1 where their spins are the same. The counts and the mean are over the shells above that have a principal value of 5 MHz or more in HSE06, and the mean is of the changes' sizes, in the principal value whose axis lies nearest to that of HSE06's largest. DD-PBE0 has nearly HSE06's share of exact exchange in this host, so their agreement is little test.", "DD-PBE0": {"overlap_of_the_atoms'_spins": 0.99, "shells_with_the_same_sign_of_a": "7 of 7", "same_strongest_shell": true, "mean_change_in_the_largest_principal_value_percent": 1}, "r²SCAN": {"overlap_of_the_atoms'_spins": 0.99, "shells_with_the_same_sign_of_a": "7 of 7", "same_strongest_shell": true, "mean_change_in_the_largest_principal_value_percent": 12}, "PBEsol": {"overlap_of_the_atoms'_spins": 0.93, "shells_with_the_same_sign_of_a": "7 of 7", "same_strongest_shell": true, "mean_change_in_the_largest_principal_value_percent": 10}}, "host_crystal": {"space_group": "P2_1/c", "primitive_cell_Å": ["5.1136 0.0000 -0.0068", "0.0000 5.1816 0.0000", "-0.8647 0.0000 5.2237"], "supercell_matrix": [[-1, 2, -1], [1, 2, 1], [2, -1, -1]], "nearest_image_Å": 12.4}, "run_times": ["a rough start in PBEsol or PBEsol+U, an HSE06 relaxation, and the couplings in HSE06 and then in the three other methods, in VASP (144 atoms): 9,125 s on 16 vCPUs (AMD EPYC)."]}